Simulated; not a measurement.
{"formula": "C24H26N2O2Si2", "space_group": "P-1", "property": "relaxed structure and formation energy", "method": {"name": "r²SCAN+rVV10", "program": "dft", "known_error": "On molecular and organic crystals with hydrogen in our tests, none with a Hubbard U, it put 14 formation energies 0.1 eV per atom below their measured enthalpies, and made volumes 5% too small, on average. Its competing phases and elements may have used any of our builds. Put on one zero, their energies agreed within 0.13 meV per atom in nine of ten, but about one magnetic run in fifty ended in another state."}, "notes": ["The hull is built from a list of measured and predicted phases of these elements, in the same method. Most of those were relaxed by a learned potential and then loosely by DFT, which in a few left the potential's cell as it was.", "The formation energy leaves out zero-point energy, which matters with so much hydrogen.", "The cohesive energy is relative to free atoms, and not to free molecules.", "An organic compound can lie far above the hull and still keep, since its bonds change only over high barriers.", "The groups are judged by their atoms' distances, and leave out bonds to metals.", "A label such as H1 counts that element's sites, in the structure's order.", "The formation energy is relative to N₂ molecules, H₂ molecules, diamond Si, graphite and O₂ molecules.", "Our list of phases has no other structure of this formula, so none was compared.", "In a crystal of molecules, the gap in r²SCAN+rVV10 was typically 35 to 45% narrower than by G₀W₀ in our tests."], "values": {"formation_energy_eV_per_atom": -0.058, "energy_above_hull_meV_per_atom": 318, "cohesive_energy_eV_per_atom": 4.89, "band_gap_eV": 2.52, "gap_is_direct": false, "least_direct_gap_eV": 2.72, "density_g_per_cm3": 1.25, "volume_Å3_per_atom": 10.2, "magnetic_order": "none", "covalent_groups_of_non_metals_per_formula_unit": {"C18H20N2O2Si2": 1, "C6H6": 1}, "dimensions_of_bonding": 0, "is_polar": false, "nearest_neighbours_Å": {"H–C": 1.08, "C–C": 1.22, "N–C": 1.3, "C–O": 1.36, "Si–C": 1.85}, "neighbours": {"N": "2 C at 1.30 and 1.38 Å (105° apart)", "H1, H2, H3, H4, H5, H6, H7, H8, H9, H10, H11, H12 and H13": "1 C at 1.08 to 1.10 Å", "Si": "4 C (1 at 1.85 and 3 at 1.86 Å) [SiC₄ tetrahedron, angles 105 to 112°]", "C1, C3, C6 and C10": "1 H at 1.08 to 1.09 Å and 2 C at 1.38 to 1.40 Å (C–C–C 113 to 120°)", "C2": "1 C at 1.22 Å and 1 Si at 1.85 Å (C–C–Si 174°)", "C4, C5 and C8": "3 H at 1.09 to 1.10 Å and 1 Si at 1.86 Å", "C7": "2 C at 1.22 and 1.40 Å (178° apart)", "C9": "1 N at 1.30 Å, 1 O at 1.38 Å and 1 C at 1.40 Å", "C11": "1 N at 1.38 Å and 2 C at 1.40 and 1.41 Å", "C12": "1 O at 1.36 Å and 2 C at 1.38 and 1.41 Å", "O": "2 C at 1.36 and 1.38 Å (104° apart)"}, "lowest_mixture_of_other_formulas": [{"formula": "CH4", "space_group": "I-43m", "share_of_atoms": 0.536, "formation_energy_eV_per_atom": -0.258, "structure_is_from": "the Materials Project"}, {"formula": "C", "share_of_atoms": 0.321}, {"formula": "Si2ON2", "space_group": "Cmc2_1", "share_of_atoms": 0.059, "formation_energy_eV_per_atom": -1.873, "structure_is_from": "the Materials Project"}, {"formula": "NH3", "space_group": "P2_13", "share_of_atoms": 0.048, "formation_energy_eV_per_atom": -0.365, "structure_is_from": "the Materials Project"}, {"formula": "SiO2", "space_group": "P3_221", "share_of_atoms": 0.036, "formation_energy_eV_per_atom": -3.055, "structure_is_from": "the Materials Project"}], "energy_above_that_mixture_meV_per_atom": 318}, "structure": {"cell": {"a": 6.102, "b": 9.173, "c": 11.149, "alpha": 73.53, "beta": 72.64, "gamma": 84.26}, "sites": [["N", "2i", 0.1993, -0.0073, 0.3633], ["H", "2i", 0.0733, 0.2241, 0.5248], ["H", "2i", 0.09, 0.5517, 0.8633], ["H", "2i", 0.1688, 0.5043, 0.7128], ["H", "2i", 0.1839, 0.0236, 0.8418], ["H", "2i", 0.2065, 0.7884, 0.6114], ["H", "2i", 0.2404, 0.1755, 0.6989], ["H", "2i", 0.2692, 0.6969, 0.1734], ["H", "2i", 0.291, 0.8548, 0.0358], ["H", "2i", 0.3276, 0.6684, 0.0162], ["H", "2i", 0.3199, 0.6814, 0.3959], ["H", "2i", 0.3966, 0.4056, 0.4194], ["H", "2i", 0.3694, 0.4793, 0.8043], ["H", "2i", 0.4315, 0.1349, 0.7974], ["Si", "2i", 0.0846, 0.2727, 0.8925], ["C", "2i", 0.0427, 0.3452, 0.5128], ["C", "2i", 0.1464, 0.2112, 0.0522], ["C", "2i", 0.18, 0.6017, 0.4415], ["C", "2i", 0.1884, 0.4707, 0.8115], ["C", "2i", 0.2304, 0.7382, 0.0797], ["C", "2i", 0.2228, 0.4469, 0.4543], ["C", "2i", 0.2042, 0.1643, 0.1521], ["C", "2i", 0.251, 0.1385, 0.7992], ["C", "2i", 0.2787, 0.108, 0.264], ["C", "2i", 0.3311, 0.8776, 0.5635], ["C", "2i", 0.3364, 0.9817, 0.444], ["C", "2i", 0.4996, 0.9019, 0.6144], ["O", "2i", 0.4618, 0.1792, 0.2704]], "relaxed_in": "r²SCAN+rVV10", "before_relaxation": {"source": "a measured one from the Crystallography Open Database", "space_group": "P-1", "cell": {"a": 6.252, "b": 9.238, "c": 11.558, "alpha": 71.5, "beta": 74.74, "gamma": 82.35}, "sites": [["N", "2i", 0.2084, 0.0022, 0.3584], ["H", "2i", 0.0733, 0.2381, 0.5259], ["H", "2i", 0.1298, 0.546, 0.8543], ["H", "2i", 0.1714, 0.5092, 0.7236], ["H", "2i", 0.1821, 0.0396, 0.8562], ["H", "2i", 0.2193, 0.8131, 0.6018], ["H", "2i", 0.2208, 0.1712, 0.7246], ["H", "2i", 0.2489, 0.6824, 0.1645], ["H", "2i", 0.2608, 0.8166, 0.0355], ["H", "2i", 0.2793, 0.6418, 0.0362], ["H", "2i", 0.2859, 0.6663, 0.4029], ["H", "2i", 0.3579, 0.4072, 0.4278], ["H", "2i", 0.3634, 0.4697, 0.7988], ["H", "2i", 0.4015, 0.1341, 0.8072], ["Si", "2i", 0.0965, 0.2827, 0.8915], ["C", "2i", 0.0436, 0.3445, 0.5153], ["C", "2i", 0.1659, 0.2192, 0.0483], ["C", "2i", 0.1686, 0.5985, 0.4425], ["C", "2i", 0.2027, 0.4743, 0.8072], ["C", "2i", 0.2091, 0.7141, 0.0832], ["C", "2i", 0.2114, 0.4448, 0.4575], ["C", "2i", 0.222, 0.1711, 0.1459], ["C", "2i", 0.2426, 0.14, 0.8102], ["C", "2i", 0.2918, 0.1132, 0.2607], ["C", "2i", 0.3291, 0.8864, 0.5613], ["C", "2i", 0.343, 0.9874, 0.4415], ["C", "2i", 0.4942, 0.9049, 0.615], ["O", "2i", 0.4722, 0.1775, 0.2677]]}}, "measured": ["Measured at 173 K: a = 6.252 Å, b = 9.238 Å, c = 11.558 Å, α = 71.50°, β = 74.74° and γ = 82.35° (Journal of Organic Chemistry, 2011; COD 4026677). The relaxed volume is 6.3% smaller. In the measured cell, the relaxed fractional coordinates put every atom but H within 0.27 Å of its measured place, and every H within 0.43 Å. A measured place of H is often rough, above all where it was found with X-rays, which hardly see H and put it too near the atom that it is bonded to."], "notes_on_the_results": {"notes": ["DFT reaches this structure both by itself and after a learned potential has taken the relaxation's first steps. No distortion of lower symmetry was looked for, except any that an order of spins or orbitals brings, so the crystal may be unstable against one.", "Its volume ends 6% smaller than in the measured structure from which it began. The calculation leaves out thermal and zero-point expansion.", "The strongest bonds, judged by their lengths, form separate H₂₀Si₂C₁₈O₂N₂ and C₆H₆ groups, and the shortest contact between those is H–H at 2.37 Å. Between atoms other than H it is N–C at 3.28 Å.", "No moments survive from a start with parallel spins.", "The band gap is indirect, from the zone-boundary point k = (0, 0, 0.5) to the zone-boundary point k = (0.5, 0, 0). The least direct gap lies at the zone-boundary point k = (0, 0, 0.5). Here k is in the reciprocal axes of the conventional cell."]}, "run_times": {"relaxation_and_ground_state": ["The learned potential PET-MAD, first guess at the structure, which DFT may not use (56 atoms): 48 s on 4 vCPUs (AMD EPYC).", "r²SCAN+rVV10 single point, 2 runs (56 atoms, 16 k-points, spin-polarised): 14 to 17 s each on 16 vCPUs (AMD EPYC).", "r²SCAN+rVV10 relaxation, 4 runs (56 atoms): from 10 s (16 k-points, 2 steps) to 36 s (16 k-points, 14 steps) on 16 vCPUs (AMD EPYC), summing to 89 s.", "r²SCAN+rVV10 single point with band energies, 3 runs (56 atoms, 16 k-points): from 10 s (bands at 15 k-points) to 26 s (bands at 86 k-points) on 16 vCPUs (AMD EPYC), summing to 48 s.", "Together these used 48 vCPU-minutes."]}}